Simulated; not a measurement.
{"formula": "NbCoGa", "space_group": "P6_3/mmc", "property": "orbital make-up of the electronic states", "method": {"name": "r²SCAN, with Löwdin's projections of the states", "program": "our DFT code", "known_error": "In our tests on 61 crystals, our DFT code and VASP agreed within 0.05 eV on a centre and 1 point on a share nine times in ten, but another choice of orbitals often changes a share by 10 to 60% of itself, and typically moves a centre by 0.1 eV, or by 0.3 for an early metal's d and 0.7 for a metal's p."}, "notes": ["Our DFT code projects the states on free atoms' orbitals, made orthogonal by Löwdin's method, and our own script averages over energy, so counts and shares are approximate.", "A shell's centre is the mean energy of the middle 80% of its filled states, over all its element's atoms, and its marks are the means around their 10% and 90% points. Its count includes its share of the bonds, so a formally empty shell has one too.", "Energies are from the Fermi level, and states are counted down to −12 eV, or −17 for Nb 4d, Ga 4s and Ga 4p. A shell may have gaps between its marks, so its centre is a mean and needn't be a level. Weight in a distant band can pull a mark far out, and the centre too.", "Densities of states are of both spins, and are converged to about 5%, except beside narrow peaks and in dips. Those at the Fermi level are averaged over about 0.1 eV, so beside a steep edge they take in its tail.", "The rest of the states lies in shells that aren't named, such as most elements' outer s, or in no orbital, as between the atoms. Most metals' empty p shells aren't projected on, so their neighbours' counts and shares take in part of that weight.", "The remaining notes are on the crystal's structure and ground state.", "r²SCAN puts the magnetic metals Cr, Fe and Co too low in energy beside many of their compounds, so one that has been made can seem unstable, most of all where that element is among its competing phases.", "r²SCAN can give a metal moments that are too large, or that the real one lacks, and can choose the wrong order."], "caution": "The crystal's structure or ground state is in some doubt; see the notes after the results.", "values": {"filled_shells": {"Nb 4d": {"electrons_per_atom": 4.3, "centre_eV": -2.62, "lower_mark_eV": -5.8, "upper_mark_eV": -0.6}, "Co 3d": {"electrons_per_atom": 7.8, "centre_eV": -2.13, "lower_mark_eV": -3.7, "upper_mark_eV": -0.8}, "Ga 4s": {"electrons_per_atom": 1.1, "centre_eV": -7.38, "lower_mark_eV": -8.9, "upper_mark_eV": -3.4}, "Ga 4p": {"electrons_per_atom": 2.5, "centre_eV": -3.17, "lower_mark_eV": -6.0, "upper_mark_eV": -0.9}}, "states_at_the_fermi_level_per_eV_per_atom": 0.58, "mean_states_per_eV_per_atom_in_ranges_from_the_fermi_level": {"−1.5 to 0 eV": 0.96, "−0.3 to 0 eV": 0.62, "0 to 0.3 eV": 0.52, "0 to 1.5 eV": 0.78}, "shares_at_the_fermi_level_percent": {"Nb 4d": 43, "Co 3d": 38, "Ga 4p": 14, "Ga 4s": 1, "the rest": 4}, "states_at_the_fermi_level_per_eV_per_atom_of_its_element": {"Nb 4d": 0.74, "Co 3d": 0.67, "Ga 4s": 0.017, "Ga 4p": 0.24}}, "structure": {"cell": {"a": 4.23, "c": 5.5}, "sites": [["Nb", "2a", 0, 0, 0], ["Co", "2c", "1/3", "2/3", 0.25], ["Ga", "2d", "1/3", "2/3", 0.75]], "relaxed_in": "r²SCAN", "starting_structure": "a calculated one from the Alexandria database"}, "ground_state": {"method": "r²SCAN", "program": "our DFT code", "energy_above_hull_meV_per_atom": 124, "magnetic_order": "antiferromagnetic"}, "notes_on_the_results": {"notes": ["Within 1.5 eV of the Fermi level the density of states, per eV and atom and averaged over about 0.1 eV, is highest (1.63) at the lower end of that range. Within 1.5 eV of the Fermi level it is lowest (0.51) at +0.15 eV.", "The remaining notes are on the crystal's structure and ground state.", "Another structure of this formula, one from Alexandria in space group P-62m, lies 67 meV per atom below the crystal.", "In its magnetic order, a distortion strains the crystal by up to 0.4% and shifts atoms by up to 0.02 Å, which is averaged out in the structure that is given."]}, "run_times": {"this_property": ["Our DFT code, r²SCAN single point with density of states (12 atoms, 315 k-points, 1,728-point k-mesh for the density of states, spin-polarised): 70 s on 16 vCPUs (Intel Xeon)."]}}